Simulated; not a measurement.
{"formula": "BaAl(BO3)F2", "space_group": "P-62c", "property": "point defect", "of": {"defect": "Be on B's site"}, "method": {"name": "r²SCAN supercell at one k-point, searched from several starting structures in PBEsol, relaxed in VASP, given its energies by single points in our DFT code, corrected for its size, and set against HSE06's band edges", "program": "VASP 6.6.1 for the supercells' structures, with our DFT code for their energies, our DFT code for the band edges and the permittivity, and pydefect 0.10.1 for the correction", "known_error": "Twenty-four acceptors' levels were 0.26 eV from measured ones on average, and mostly too deep; formation energies were 0.5 eV off for Schottky and Frenkel pairs, nearly all in halides, and a like calculation of neutral oxygen vacancies was 0.8 eV off. All those tests but the oxygen vacancies' had VASP's energies for the supercells, and not our DFT code's. The cells weren't relaxed again in our DFT code, which would usually change the energies only slightly. A capture's relaxation and emission peak are more sensitive to that."}, "notes": ["Charges from +1 to −1 were calculated, in a supercell of 64 atoms whose images lie 9.8 Å apart. There, at one mean-value k-point, away from Γ, VASP relaxed ten defect structures with PBEsol, and then, with r²SCAN, the best at each charge that the defect held. A relaxation stops, often at its first step in the second functional, once it is predicted to gain under 4 meV more in the first or 8 meV in the second, and that gain is counted. One that runs out of steps may have up to 50 meV left. The size correction (after Kumagai and Oba) uses a static permittivity of 8.7 to 9.3 by axis.", "Each charge's spin was chosen at a k-point that splits degenerate levels, and in PBEsol unless another came close there, so a higher one may be the true one. Only the nearest neighbours are listed, so longer bonds may be left out. HSE06 often makes so wide a gap too narrow, by a few tenths of an eV or, in the widest, by over 2 eV, so levels may lie further from one edge or both than is given, and one just inside the true gap may be missed. The edges' error also passes into the formation energies of charged states, and of those with a shallow or localised carrier.", "The remaining notes are on the crystal's structure and ground state.", "The gap in r²SCAN is typically 20 to 30% too narrow, by our tests."], "caution": "Some of these results are doubtful; see the notes after them.", "values": {"host_band_gap_eV": 8.3, "stable_charges": [0, -1], "further_charges_may_be_stable": true, "transition_levels": [{"charges": "0/-1", "above_valence_band_eV": 1.59, "below_conduction_band_eV": 6.72}], "formation_energy_with_fermi_level_at_valence_band_top_eV": {"0": 3.12, "-1": 4.71}, "formation_energy_with_fermi_level_in_mid_gap_eV": 0.56, "growth_for_these_energies": {"favours_the_defect": "most", "chemical_potentials_from_elements_at_0_K_eV": {"Be": -4.86, "B": -5.08}, "in_equilibrium_with": ["O₂ gas at 1000 K and 1 bar", "solid BaF₂ from the Materials Project", "solid BeO from the Materials Project", "solid BeAl₂O₄ from the Materials Project"]}, "unpaired_electrons": {"0": 1, "-1": 0}, "capture_of_a_carrier": {"charge_before": 0, "captures": "electron", "zero_phonon_line_eV": 6.71, "relaxation_energy_eV": null, "mean_phonon_energy_meV": null, "huang_rhys_factor": null, "classical_barrier_to_nonradiative_capture_eV": null, "emission_peak_if_radiative_eV": null, "emission_width_at_300_K_eV": null}}, "structure": {"cell": {"a": 4.887, "c": 9.372}, "sites": [["Ba", "2a", 0, 0, 0], ["Al", "2c", "1/3", "2/3", 0.25], ["B", "2d", "2/3", "1/3", 0.25], ["O", "6h", 0.3829, 0.0555, 0.25], ["F", "4f", "1/3", "2/3", 0.0538]], "relaxed_in": "r²SCAN", "starting_structure": "a calculated one from the Materials Project"}, "ground_state": {"method": "r²SCAN", "program": "our DFT code", "energy_above_hull_meV_per_atom": 0, "magnetic_order": "none"}, "notes_on_the_results": {"notes": ["Aligned by the mean electrostatic potential, HSE06's valence-band top lies 0.91 eV below r²SCAN's, and its conduction-band bottom 0.21 eV above r²SCAN's, whose gap is 7.18 eV with the supercell's settings. Unless it is said below, a deep level stays put while those edges move, so its depth changes by that edge's shift.", "The formation energies and levels are from single points in our DFT code with r²SCAN, at the same k-point, on the structures that VASP relaxed: the perfect cell's and the defect's at charges of +1, 0 and −1. The elements' energies are our DFT code's too, as the chemical potentials are. The structures, the spins, the orbitals that decide which states count and the relaxation that follows a capture are VASP's. So are r²SCAN's own gap and band edges above, and the energy by which the perfect crystal traps a carrier, which therefore compares only roughly with the energies here.", "At a charge of −1, it has 3 O at 1.52 Å, where B had 3 O at 1.37 Å. At a charge of 0, with one unpaired electron and 76% of the atoms' spin on two O, it has 3 O at 1.49 to 1.52 Å, where B had 3 O at 1.37 Å. At a charge of +1, with two unpaired electrons and 86% of the atoms' spin on three O, it has 3 O at 1.55 to 1.60 Å and 1 F at 1.59 Å, where B had 3 O at 1.37 Å, and lies 0.7 Å off the site.", "At a charge of 0 the defect can capture an electron from the conduction-band bottom, which frees 6.71 eV. The energy that the atoms then give to phonons is too sensitive to the small forces that were left on the initial structure, so it isn't given, and nor is what follows from it. Any error in HSE06's gap passes into these energies. The electron is taken from its band's edge, though by this method it first traps itself in this crystal, by 1.10 eV, which would lower the zero-phonon line by as much.", "At a charge of +1, but for the move of the valence-band top to HSE06's, holes are bound hardly more deeply than in the perfect crystal, if at all, and may lie on the host. So that charge isn't counted. Whether a charge more positive than 0 is stable isn't known, since that turns on an energy that this method can't give.", "These numbers aren't settled, and are only for information. With the Fermi level at the valence-band top, the formation energy came out at 1.71 eV at a charge of +1. Counted from the valence-band top, the runs put the level (+1/0) at 1.41 eV.", "F₂ and O₂ are taken as no richer than at 1000 K and 1 bar, and all else is at 0 K. With the Fermi level less than 3.59 eV below the conduction-band bottom its energy is below zero, so it would form until it had pushed the Fermi level back."]}, "run_times": {"this_property": ["Our DFT code, r²SCAN single point (16 atoms, 75 k-points): 14 s on 4 vCPUs (Intel Xeon).", "Our DFT code, HSE06 single point with band energies (16 atoms, 32 k-points, bands at 2 k-points): 30 s on 16 vCPUs (Intel Xeon).", "Our DFT code, r²SCAN single point with band energies (16 atoms, 108 k-points, bands at 4 k-points): 19 s on 4 vCPUs (Intel Xeon).", "Our DFT code, r²SCAN DFPT Γ-point phonons, permittivity and Born charges with their ground state (16 atoms, 75 k-points, further k-points of its own for the field's response): 27 s on 16 vCPUs (AMD EPYC).", "pydefect, finite-size charge corrections, 11 runs: 1 to 2 s each on 4 vCPUs (AMD EPYC), summing to 21 s.", "Our DFT code, r²SCAN single point, 4 runs (64 atoms, 1 k-point): from 16 s (charged cell) to 33 s (spin-polarised) on 4 vCPUs (Intel Xeon), summing to 1.7 min.", "Its runs, timed or not, include those on the perfect crystal, and any on an element, but not those behind its hull of competing phases."]}}